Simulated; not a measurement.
{"formula": "ZnS", "space_group": "F-43m", "property": "the elastic constants, and the bulk, shear and Young's moduli", "method": {"name": "small strains, starting from the crystal as relaxed in revPBE", "program": "our DFT code", "run_in": "revPBE", "as_run": ["Our DFT code strained the relaxed crystal, in revPBE."], "in_general": "The cell is strained slightly along each independent direction, its atoms are relaxed, and the elastic constants are read from the stresses, in the ground state's own method and magnetic order. The moduli are Hill's means for a dense polycrystal at 0 K. They say how a perfect crystal gives at first, and nothing of when it yields or breaks. Our DFT code, VASP or ABINIT gives the forces and stresses, and our own scripts fit the constants to them. Outside our DFT code they also relax the atoms, and they correct VASP's stress for its cutoff."}, "notes": ["Our DFT code strained the relaxed crystal, in revPBE."], "values": {"bulk_modulus_in_GPa": 64, "shear_modulus_in_GPa": 32, "Young's_modulus_in_GPa": 83}, "structure": {"cell": {"a": 5.493}, "sites": [["Zn", "4a", 0, 0, 0], ["S", "4c", 0.25, 0.25, 0.25]], "relaxed_in": "revPBE", "starting_structure": "a measured one from the Crystallography Open Database"}, "notes_on_the_results": {"notes": ["Elastic constants in GPa (atoms relaxed under strains of about 1%): C₁₁ = 90.8, C₁₂ = 50.4, C₄₄ = 44.3.", "A polycrystal, by Hill's mean: bulk modulus 63.9 GPa, shear modulus 32.3 GPa, Young's modulus 83.0 GPa, Poisson's ratio 0.28."]}, "run_times": {"this_calculation": ["Our DFT code, revPBE relaxation in a fixed cell for the elastic constants, 2 runs (2 atoms, 432 k-points, 3 steps): 9 to 10 s each on 4 vCPUs (Intel Xeon)."]}}